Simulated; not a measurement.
{"subject": "A step of wet etching: the Si–Si bond of Si(OH)₃–SiH₃, attacked in water by HF, with 4 further water molecules", "context": "The cluster is a free molecule that stands for one site of silicon, with no lattice to hold it. The etchant is met in dilute HF. Clusters and etchants are crossed systematically, so this needn't be a workable etch, and one step's rate isn't a film's etch rate.", "cluster_smiles": "O[Si:1](O)(O)[SiH3:2]", "etchant_smiles": "[FH:3]", "numbered_atoms": "1 is the centre, 2 leaves it, and 3 or an atom like it attacks. Protons on N, O, S and halogens are free to move, so the names are of the starting forms.", "total_charge": 0, "method": {"search": "A learned potential (OrbMol-v2), with a correction for the solvent that we fitted to DFT, searched at random for the complexes, intermediates and saddles, with protons passing directly or by way of the other molecules. It kept only paths on which the named etchant breaks the named bond, though a water may bind the centre too, and which leave the cluster's other bonds whole. So an attack by another of the molecules, on another bond or on a capping group may be faster. Most of that search ran on a quicker network that we taught to copy the potential, which then refined the lowest. All structures are closed shells, so no path by way of radicals, or of the solid's own electrons and holes, was searched.", "structures_and_vibrations": "B3LYP-D4 in PySCF, in a C-PCM continuum of water with SMD's radii (but at least 2 Å for metals), then converged the lowest candidates, followed each saddle downhill to both its ends by relaxations in short steps, and gave the vibrations, by differences of its forces. Its basis is def2-SVP on H to F, and def2-TZVP on heavier atoms without the main groups' f functions, with diffuse functions on N, chalcogens and halogens. Every structure, vibration and energy here is from DFT or beyond. ", "energies": "Final energies are single points by PySCF, in the def2-TZVPD basis with density fitting, in SMD's continuum of water at 25 °C, with SMD18's radii for Br and I and at least 2 Å for each metal. Elements past Kr have def2's scalar-relativistic core potentials, and there is no other relativity, no spin–orbit coupling and no counterpoise correction. The second continuum is C-PCM, with 1.2 times the van der Waals radii (1.32 Å for H, and at least 2.4 Å for metals) and no surface tensions. The values in a vacuum are on the same structures. There most ions with two or more negative charges don't bind their last electrons, which only the basis holds in. CCSD(T) is a composite estimate of its basis limit in a vacuum, with ωB97M-V's solvation energy added: Hartree–Fock in quadruple zeta, MP2's correlation extrapolated from triple and quadruple zeta (both by PySCF), and Psi4's DLPNO-CCSD(T) less its local MP2 in triple zeta, with its normal cut-offs, but for a tight one on pairs and looser ones on triples. The bases are jun-cc-pV(n+d)Z for H, B to F and Al to Cl, cc-pwCVnZ for the d block, and aug-cc-pwCVnZ less its highest diffuse shell for the heavier p block, with core potentials from Cu on. The d block's outer cores and the heavier p block's d shells are correlated, and other cores are frozen. On 14 small reactions of ours, the local approximation was 0.014 eV (0.6% of their mean size) from canonical CCSD(T) on average, and at most 0.04 eV (3%), and bound every complex a little too weakly.", "charges_and_bond_orders": "Charges, Wiberg's bond orders (both in intrinsic atomic orbitals) and frontier levels are ωB97M-V's in SMD. Atoms are numbered by their lines in that point's own structure, and angles are in degrees.", "free_energies": "A free energy adds to each method's energy the zero-point and thermal terms of a rigid rotor and harmonic oscillator, with Grimme's free-rotor entropy for soft modes, at 1 mol/L. Each state is the lowest arrangement that was found for it, with no symmetry number or entropy of conformers, so values are for one bond. Changes of conformer and of hydrogen bonds, the moves of protons away from an intermediate's centre or within the reactants' and products' complexes, and a metal's uptake of water are all taken to be fast.", "barriers_and_rates": "The barrier is the largest rise in free energy along the path, from the separate reactants, their complex, or any intermediate that is reached before that rise's top. B3LYP-D4, with estimated thermal terms, judges which minima off the path are so reached. But where such a minimum seemed deep enough to raise the barrier, and its way in lay within about 30 kJ/mol of that top, ωB97M-V at 25 °C settles it for all methods. Every method's barrier is along the path that is lowest by ωB97M-V, which needn't be its own lowest. Rates are Eyring's, with no tunnelling or recrossing. The continuum is that of pure water at 25 °C at every temperature, which is a rough stand-in for a hot or concentrated bath, and its own entropy is counted in the energy. Bringing molecules together costs a gas's entropy here, so a barrier from the separate reactants probably grows too fast with temperature, by roughly 15 kJ/mol in 100 K, and these rates give no reliable activation energy."}, "known_errors": "These calculations missed their check against measurements, in every method. On 31 measured rates of molecules in water, ωB97M-V's barriers are 13 kJ/mol (17%) off on average, which is over a hundredfold in rate. It orders 49 of 53 clearly different pairs of molecules' rates rightly, but its differences are about as far off as the measured ones are large. Against 19 etch rates of Si, Ge and their compounds, each taken as one site's barrier, it's 27 kJ/mol (30%) off, and orders only 16 of 21 clear pairs rightly, so it doesn't predict selectivities. Its 22 activation energies are 30 kJ/mol (51%) too low on average. No molecule tested an oxidation, fluoride's attack on Si, or any bond of Si or Ge but Si–O, and nothing tested HfO₂, ZrO₂, a low-k film or any III–V compound but AlN. For Si–Si and Si–H bonds, ωB97M-V's barriers are 4 kJ/mol (5%) off on average against five etch rates of silicon, in baths with no oxidant. In our own tests, three new searches in place of the one, with an earlier and less thorough way of following them up, moved 102 barriers by 4 kJ/mol (6%) on average, 13 of them by over 10, and by at most 26. Converging and vibrating the structures again in a triple-zeta basis on every atom moved 21 smaller cases' barriers by 1.2 kJ/mol (1.4%) on average, and by at most 4. The forces leave out the grid's response. Adding it, on a finer grid, moved 34 structures' free energies by 0.3 kJ/mol on average (0.4% of a typical barrier), and by at most 3.", "separate_reactants": {"about": "The zero of every level is the cluster alone at 1 mol/L, and the etchant together with its waters at 1 mol/L, each in the continuum.", "cluster": {"centre": "Si2", "centre's_charge": 1.56, "centre's_neighbours": [{"atoms": "Si2–Si5", "group": "SiH₃, which leaves", "length_ang": 2.341, "bond_order": 0.9, "charge": 0.3}, {"atoms": "Si2–O1", "group": "OH", "length_ang": 1.649, "bond_order": 0.74, "charge": -0.91, "hydrogen_bonds_accepted": 0, "angle_from_the_leaving_atom": 114}, {"atoms": "Si2–O3", "group": "OH", "length_ang": 1.648, "bond_order": 0.76, "charge": -0.91, "hydrogen_bonds_accepted": 0, "angle_from_the_leaving_atom": 105}, {"atoms": "Si2–O4", "group": "OH", "length_ang": 1.649, "bond_order": 0.74, "charge": -0.91, "hydrogen_bonds_accepted": 0, "angle_from_the_leaving_atom": 114}], "highest_filled_eV": -10.131, "lowest_empty_eV": 0.69}, "etchant_with_its_waters": {"molecules": "HF + 4 H₂O", "highest_filled_eV": -11.544, "imaginary_modes_counted_as_real_per_cm": ["13i"]}}, "mechanism": "associative: the centre takes a new group, and the bond breaks afterwards", "lowest_path_found": [{"point": "the reactants' complex", "molecules": "Si₂H₆O₃ + HF + 4 H₂O", "free_energy_at_25_C_kJ_per_mol": {"ωB97M-V": 20.0, "PBE0-D3(BJ)": 14.3, "r²SCAN-D4": 12.8, "LC-ωPBE-D3(BJ)": 21.4, "CCSD(T)": 22.8, "ωB97M-V in C-PCM": 19.0}, "energy_without_thermal_terms_by_ωB97M-V_kJ_per_mol": -44.2, "centre": "Si2", "centre's_charge": 1.52, "centre's_neighbours": [{"atoms": "Si2–Si5", "group": "SiH₃, which leaves", "length_ang": 2.339, "bond_order": 0.92, "charge": 0.32}, {"atoms": "Si2–O1", "group": "OH", "length_ang": 1.636, "bond_order": 0.79, "charge": -0.93, "hydrogen_bonds_accepted": 0, "angle_from_the_leaving_atom": 110}, {"atoms": "Si2–O3", "group": "OH", "length_ang": 1.639, "bond_order": 0.79, "charge": -0.93, "hydrogen_bonds_accepted": 0, "angle_from_the_leaving_atom": 108}, {"atoms": "Si2–O4", "group": "OH", "length_ang": 1.673, "bond_order": 0.68, "charge": -0.89, "hydrogen_bonds_accepted": 1, "angle_from_the_leaving_atom": 111}]}, {"point": "saddle 1", "what": "Between the two ends of its descents, Si2–F6 forms.", "unstable_mode_per_cm": "119i", "that_mode_mostly_changes": ["Si2–F6"], "free_energy_at_25_C_kJ_per_mol": {"ωB97M-V": 58.2, "PBE0-D3(BJ)": 58.3, "r²SCAN-D4": 48.9, "LC-ωPBE-D3(BJ)": 61.2, "CCSD(T)": 69.6, "ωB97M-V in C-PCM": 65.3}, "energy_without_thermal_terms_by_ωB97M-V_kJ_per_mol": -14.5, "centre": "Si2", "centre's_charge": 1.53, "centre's_neighbours": [{"atoms": "Si2–Si5", "group": "SiH₃, which leaves", "length_ang": 2.332, "bond_order": 0.9, "charge": 0.31}, {"atoms": "Si2–O1", "group": "OH", "length_ang": 1.67, "bond_order": 0.7, "charge": -0.87, "hydrogen_bonds_accepted": 1, "angle_from_the_leaving_atom": 116}, {"atoms": "Si2–O3", "group": "OH", "length_ang": 1.678, "bond_order": 0.68, "charge": -0.93, "hydrogen_bonds_accepted": 0, "angle_from_the_leaving_atom": 109}, {"atoms": "Si2–O4", "group": "OH", "length_ang": 1.674, "bond_order": 0.69, "charge": -0.88, "hydrogen_bonds_accepted": 1, "angle_from_the_leaving_atom": 115}, {"atoms": "Si2–F6", "group": "F", "length_ang": 2.286, "bond_order": 0.18, "charge": -0.71, "hydrogen_bonds_accepted": 1, "angle_from_the_leaving_atom": 77}]}, {"point": "intermediate 1", "what": "an adduct", "molecules": "Si₂H₆O₃F⁻ + H₃O⁺ + 3 H₂O", "free_energy_at_25_C_kJ_per_mol": {"ωB97M-V": 37.2, "PBE0-D3(BJ)": 36.6, "r²SCAN-D4": 28.6, "LC-ωPBE-D3(BJ)": 40.5, "CCSD(T)": 43.8, "ωB97M-V in C-PCM": 40.0}, "energy_without_thermal_terms_by_ωB97M-V_kJ_per_mol": -35.0, "centre": "Si2", "centre's_charge": 1.57, "centre's_neighbours": [{"atoms": "Si2–Si5", "group": "SiH₃, which leaves", "length_ang": 2.355, "bond_order": 0.87, "charge": 0.26}, {"atoms": "Si2–O1", "group": "OH", "length_ang": 1.692, "bond_order": 0.67, "charge": -0.88, "hydrogen_bonds_accepted": 1, "angle_from_the_leaving_atom": 121}, {"atoms": "Si2–O3", "group": "OH", "length_ang": 1.789, "bond_order": 0.52, "charge": -0.85, "hydrogen_bonds_accepted": 1, "angle_from_the_leaving_atom": 95}, {"atoms": "Si2–O4", "group": "OH", "length_ang": 1.694, "bond_order": 0.68, "charge": -0.88, "hydrogen_bonds_accepted": 1, "angle_from_the_leaving_atom": 122}, {"atoms": "Si2–F6", "group": "F", "length_ang": 1.771, "bond_order": 0.45, "charge": -0.67, "hydrogen_bonds_accepted": 0, "angle_from_the_leaving_atom": 87}]}, {"point": "saddle 2", "what": "Between the two ends of its descents, Si2–Si5 breaks.", "unstable_mode_per_cm": "98i", "that_mode_mostly_changes": ["Si2–Si5"], "free_energy_at_25_C_kJ_per_mol": {"ωB97M-V": 66.0, "PBE0-D3(BJ)": 67.4, "r²SCAN-D4": 63.6, "LC-ωPBE-D3(BJ)": 86.3, "CCSD(T)": 76.7, "ωB97M-V in C-PCM": 73.4}, "energy_without_thermal_terms_by_ωB97M-V_kJ_per_mol": 7.9, "centre": "Si2", "centre's_charge": 1.94, "centre's_neighbours": [{"atoms": "Si2–Si5", "group": "SiH₃, which leaves", "length_ang": 3.265, "bond_order": 0.19, "charge": -0.27}, {"atoms": "Si2–O1", "group": "OH", "length_ang": 1.647, "bond_order": 0.72, "charge": -0.88, "hydrogen_bonds_accepted": 1, "angle_from_the_leaving_atom": 79}, {"atoms": "Si2–O3", "group": "OH", "length_ang": 1.646, "bond_order": 0.72, "charge": -0.87, "hydrogen_bonds_accepted": 1, "angle_from_the_leaving_atom": 78}, {"atoms": "Si2–O4", "group": "OH", "length_ang": 1.634, "bond_order": 0.76, "charge": -0.91, "hydrogen_bonds_accepted": 0, "angle_from_the_leaving_atom": 83}, {"atoms": "Si2–F6", "group": "F", "length_ang": 1.618, "bond_order": 0.6, "charge": -0.6, "hydrogen_bonds_accepted": 0, "angle_from_the_leaving_atom": 176}], "other_imaginary_modes_counted_as_real_per_cm": ["35i"]}, {"point": "intermediate 2", "what": "an intermediate with the bond broken and a new group on the centre", "molecules": "SiH₃O₃F + SiH₃⁻ + H₃O⁺ + 3 H₂O", "free_energy_at_25_C_kJ_per_mol": {"ωB97M-V": 54.3, "PBE0-D3(BJ)": 53.9, "r²SCAN-D4": 43.3, "LC-ωPBE-D3(BJ)": 75.0, "CCSD(T)": 65.4, "ωB97M-V in C-PCM": 66.1}, "energy_without_thermal_terms_by_ωB97M-V_kJ_per_mol": -5.8, "centre": "Si2", "centre's_charge": 1.99, "centre's_neighbours": [{"atoms": "Si2–Si5", "group": "SiH₃, which leaves", "length_ang": 4.134, "bond_order": 0, "charge": -0.2}, {"atoms": "Si2–O1", "group": "OH", "length_ang": 1.617, "bond_order": 0.79, "charge": -0.93, "hydrogen_bonds_accepted": 1, "angle_from_the_leaving_atom": 44}, {"atoms": "Si2–O3", "group": "OH", "length_ang": 1.629, "bond_order": 0.77, "charge": -0.91, "hydrogen_bonds_accepted": 0, "angle_from_the_leaving_atom": 89}, {"atoms": "Si2–O4", "group": "OH", "length_ang": 1.626, "bond_order": 0.75, "charge": -0.91, "hydrogen_bonds_accepted": 1, "angle_from_the_leaving_atom": 92}, {"atoms": "Si2–F6", "group": "F", "length_ang": 1.612, "bond_order": 0.62, "charge": -0.59, "hydrogen_bonds_accepted": 0, "angle_from_the_leaving_atom": 150}]}, {"point": "saddle 3", "what": "Between the two ends of its descents, H11 moves from O1 to Si5.", "unstable_mode_per_cm": "462i", "that_mode_mostly_changes": ["Si5–H11", "O1–H11"], "free_energy_at_25_C_kJ_per_mol": {"ωB97M-V": 58.8, "PBE0-D3(BJ)": 55.2, "r²SCAN-D4": 42.8, "LC-ωPBE-D3(BJ)": 76.5, "CCSD(T)": 71.1, "ωB97M-V in C-PCM": 70.2}, "energy_without_thermal_terms_by_ωB97M-V_kJ_per_mol": 2.7, "centre": "Si2", "centre's_charge": 1.99, "centre's_neighbours": [{"atoms": "Si2–Si5", "group": "SiH₃, which leaves", "length_ang": 4.104, "bond_order": 0, "charge": -0.1}, {"atoms": "Si2–O1", "group": "OH", "length_ang": 1.606, "bond_order": 0.83, "charge": -0.96, "hydrogen_bonds_accepted": 1, "angle_from_the_leaving_atom": 41}, {"atoms": "Si2–O3", "group": "OH", "length_ang": 1.621, "bond_order": 0.78, "charge": -0.93, "hydrogen_bonds_accepted": 0, "angle_from_the_leaving_atom": 119}, {"atoms": "Si2–O4", "group": "OH", "length_ang": 1.647, "bond_order": 0.71, "charge": -0.89, "hydrogen_bonds_accepted": 1, "angle_from_the_leaving_atom": 73}, {"atoms": "Si2–F6", "group": "F", "length_ang": 1.614, "bond_order": 0.62, "charge": -0.59, "hydrogen_bonds_accepted": 0, "angle_from_the_leaving_atom": 135}], "other_changing_bonds": [{"atoms": "O1–H11", "length_ang": 1.131, "bond_order": 0.49}, {"atoms": "Si5–H11", "length_ang": 1.959, "bond_order": 0.41}]}, {"point": "the products' complex", "molecules": "SiH₃O₃F + SiH₄ + 4 H₂O", "free_energy_at_25_C_kJ_per_mol": {"ωB97M-V": -117.3, "PBE0-D3(BJ)": -95.1, "r²SCAN-D4": -111.5, "LC-ωPBE-D3(BJ)": -100.2, "CCSD(T)": -116.5, "ωB97M-V in C-PCM": -115.7}, "energy_without_thermal_terms_by_ωB97M-V_kJ_per_mol": -172.8, "centre": "Si2", "centre's_charge": 1.99, "centre's_neighbours": [{"atoms": "Si2–Si5", "group": "SiH₄, which leaves", "length_ang": 4.097, "bond_order": 0, "charge": 0.57}, {"atoms": "Si2–O1", "group": "OH", "length_ang": 1.628, "bond_order": 0.75, "charge": -0.92, "hydrogen_bonds_accepted": 1}, {"atoms": "Si2–O3", "group": "OH", "length_ang": 1.621, "bond_order": 0.78, "charge": -0.93, "hydrogen_bonds_accepted": 0}, {"atoms": "Si2–O4", "group": "OH", "length_ang": 1.61, "bond_order": 0.81, "charge": -0.94, "hydrogen_bonds_accepted": 0}, {"atoms": "Si2–F6", "group": "F", "length_ang": 1.619, "bond_order": 0.61, "charge": -0.6, "hydrogen_bonds_accepted": 0}]}], "barrier": {"at_25_C_kJ_per_mol": {"ωB97M-V": 66.0, "PBE0-D3(BJ)": 67.4, "r²SCAN-D4": 63.6, "LC-ωPBE-D3(BJ)": 86.3, "CCSD(T)": 76.7, "ωB97M-V in C-PCM": 73.4}, "range_over_the_methods_kJ_per_mol": 22.7, "that_range_as_percent_of_ωB97M-V's_barrier": 34, "by_ωB97M-V_it_runs": "from the separate reactants to saddle 2", "its_parts_by_ωB97M-V_kJ_per_mol": {"energy_in_a_vacuum": 21.5, "the_continuum": -13.6, "zero_point_energy": 6.8, "thermal_enthalpy": 0.2, "minus_T_times_entropy": 51.1}, "the_same_rise_by_the_structures'_B3LYP-D4_kJ_per_mol": 86.4}, "rates": [{"celsius": 25, "barrier_by_ωB97M-V_kJ_per_mol": 66.0, "log10_of_the_rate_per_second_with_1_mol_per_L_of_etchant": {"ωB97M-V": 1.2, "PBE0-D3(BJ)": 1.0, "r²SCAN-D4": 1.7, "LC-ωPBE-D3(BJ)": -2.3, "CCSD(T)": -0.6, "ωB97M-V in C-PCM": -0.1}, "log10_of_the_dilute_rate_constant_from_the_separate_reactants_by_ωB97M-V_L_per_mol_s": 1.2}, {"celsius": 80, "barrier_by_ωB97M-V_kJ_per_mol": 76.2, "log10_of_the_rate_per_second_with_1_mol_per_L_of_etchant": {"ωB97M-V": 1.6, "PBE0-D3(BJ)": 1.4, "r²SCAN-D4": 1.9, "LC-ωPBE-D3(BJ)": -1.4, "CCSD(T)": 0.0, "ωB97M-V in C-PCM": 0.5}}], "another_path": {"mechanism": "associative: the centre takes a new group, and the bond breaks afterwards", "points": ["the reactants' complex", "saddle 1", "intermediate 1", {"point": "saddle 4", "what": "Between the two ends of its descents, Si2–Si5 breaks and H11 moves from O1 to Si5.", "unstable_mode_per_cm": "95i", "that_mode_mostly_changes": ["Si2–Si5"], "free_energy_at_25_C_kJ_per_mol": {"ωB97M-V": 68.5, "PBE0-D3(BJ)": 69.7, "r²SCAN-D4": 66.0, "LC-ωPBE-D3(BJ)": 88.6, "CCSD(T)": 79.6, "ωB97M-V in C-PCM": 76.4}, "energy_without_thermal_terms_by_ωB97M-V_kJ_per_mol": 7.2, "centre": "Si2", "centre's_charge": 1.94, "centre's_neighbours": [{"atoms": "Si2–Si5", "group": "SiH₃, which leaves", "length_ang": 3.251, "bond_order": 0.2, "charge": -0.27}, {"atoms": "Si2–O1", "group": "OH", "length_ang": 1.648, "bond_order": 0.72, "charge": -0.88, "hydrogen_bonds_accepted": 1, "angle_from_the_leaving_atom": 79}, {"atoms": "Si2–O3", "group": "OH", "length_ang": 1.634, "bond_order": 0.76, "charge": -0.91, "hydrogen_bonds_accepted": 0, "angle_from_the_leaving_atom": 84}, {"atoms": "Si2–O4", "group": "OH", "length_ang": 1.646, "bond_order": 0.72, "charge": -0.87, "hydrogen_bonds_accepted": 1, "angle_from_the_leaving_atom": 78}, {"atoms": "Si2–F6", "group": "F", "length_ang": 1.619, "bond_order": 0.59, "charge": -0.6, "hydrogen_bonds_accepted": 0, "angle_from_the_leaving_atom": 176}]}, "the products' complex"], "barrier_at_25_C_kJ_per_mol": {"ωB97M-V": 68.5, "PBE0-D3(BJ)": 69.7, "r²SCAN-D4": 66.0, "LC-ωPBE-D3(BJ)": 88.6, "CCSD(T)": 79.6, "ωB97M-V in C-PCM": 76.4}}, "other_minima": [{"point": "intermediate 3", "what": "an adduct", "molecules": "Si₂H₇O₃F + 4 H₂O", "free_energy_at_25_C_kJ_per_mol": {"ωB97M-V": 19.5, "PBE0-D3(BJ)": 25.0, "r²SCAN-D4": 19.0, "LC-ωPBE-D3(BJ)": 25.7, "CCSD(T)": 23.1, "ωB97M-V in C-PCM": 18.8}, "energy_without_thermal_terms_by_ωB97M-V_kJ_per_mol": -52.5, "centre": "Si2", "centre's_charge": 1.56, "centre's_neighbours": [{"atoms": "Si2–Si5", "group": "SiH₃, which leaves", "length_ang": 2.348, "bond_order": 0.88, "charge": 0.28}, {"atoms": "Si2–O1", "group": "OH", "length_ang": 1.686, "bond_order": 0.68, "charge": -0.88, "hydrogen_bonds_accepted": 1, "angle_from_the_leaving_atom": 120}, {"atoms": "Si2–O3", "group": "OH₂", "length_ang": 1.904, "bond_order": 0.4, "charge": -0.73, "hydrogen_bonds_accepted": 0, "angle_from_the_leaving_atom": 91}, {"atoms": "Si2–O4", "group": "OH", "length_ang": 1.671, "bond_order": 0.72, "charge": -0.92, "hydrogen_bonds_accepted": 0, "angle_from_the_leaving_atom": 122}, {"atoms": "Si2–F6", "group": "F", "length_ang": 1.73, "bond_order": 0.48, "charge": -0.65, "hydrogen_bonds_accepted": 0, "angle_from_the_leaving_atom": 90}]}], "net_reaction": {"about": "That bond's reaction with the neutral reagent, between separate molecules in the continuum with no explicit water, each at 1 mol/L but for water, which is pure. Against eight measured equilibria, ωB97M-V's net reactions are 28 kJ/mol (109%) too favourable for the four in which HF replaces a borate's OH, and 6 (47%) off on average for the rest. Against the NBS tables (Wagman et al., J. Phys. Chem. Ref. Data 11, Suppl. 2, 1982), ωB97M-V in SMD hydrates a lone HF 14 kJ/mol (43%) too weakly, and a water 4 kJ/mol (16%) too strongly, which by itself makes the side with HF too high.", "smiles": "F + O[Si](O)(O)[SiH3] >> O[Si](O)(O)F + [SiH4]", "free_energy_at_25_C_kJ_per_mol": {"ωB97M-V": -163.8, "PBE0-D3(BJ)": -142.8, "r²SCAN-D4": -160.7, "LC-ωPBE-D3(BJ)": -148.9, "CCSD(T)": -160.9, "ωB97M-V in C-PCM": -165.5}, "energy_without_thermal_terms_by_ωB97M-V_kJ_per_mol": -155.5}, "other_saddles_or_held_points": {"about": "These are the structures' own B3LYP-D4 energies, with no thermal terms, above the reactants' complex. None is on the paths above.", "list": [{"between": ["the reactants' complex", "intermediate 3"], "is_a_saddle": true, "energy_kJ_per_mol": 56.8, "changing_bonds_ang": ["Si–F 1.89", "O–H 1.59", "F–H 1.51", "O–H 1.15", "O–H 1.28"]}, {"between": ["intermediate 3", "intermediate 2"], "is_a_saddle": true, "energy_kJ_per_mol": 103.1, "changing_bonds_ang": ["Si–Si 3.14", "O–H 1.48", "O–H 1.04"]}]}, "starts_in_the_search": 8450, "series": ["Si–SiH₃, with OH or SiH₃ on the centre, in which what changes is the number of SiH₃ groups on the centre", "Si–SiH₃, with H or OH on the centre, in which what changes is the number of OH groups on the centre", "Si–SiH₃, with OH or F on the centre, in which what changes is the number of F groups on the centre", "M(OH)₃–M′H₃, in which what changes is the elements M and M′", "Si(OH)₃ bound to a larger piece of Si or SiGe, in which what changes is the group that leaves", "Si(OH)₃ bound to a substituted Si, in which what changes is the group that leaves", "Si(OH)₃ bound to a dopant, in which what changes is the group that leaves", "Si(OH)₃–SiH₃ with each etchant"], "structures_ang": {"the separate cluster": ["O -1.732 -1.015 0.006", "Si -0.203 -0.495 -0.323", "O 0.936 -1.598 0.124", "O -0.298 -0.325 -1.960", "Si 0.374 1.481 0.791", "H -1.951 -1.254 0.920", "H 0.886 -2.505 -0.220", "H 0.492 -0.037 -2.441", "H 0.319 1.281 2.263", "H -0.574 2.564 0.421", "H 1.750 1.904 0.418"], "the reactants' complex": ["O 1.223 1.168 -0.663", "Si 0.037 1.730 0.314", "O -1.463 1.460 -0.288", "O 0.243 0.894 1.748", "Si 0.293 4.032 0.643", "F -1.698 -2.593 1.088", "O 2.094 -2.468 -0.241", "O 0.442 -1.839 1.765", "O 0.610 -1.064 -2.066", "O -1.944 -1.084 -1.104", "H 1.048 0.371 -1.230", "H 0.418 -0.849 1.775", "H -0.349 1.110 2.487", "H 0.062 4.771 -0.626", "H -0.678 4.519 1.659", "H 1.667 4.332 1.124", "H -1.711 0.543 -0.577", "H 2.099 -3.419 -0.426", "H 1.603 -2.057 -0.993", "H 1.092 -2.091 1.047", "H -0.725 -2.255 1.405", "H -0.354 -1.152 -1.861", "H 0.691 -1.085 -3.031", "H -1.959 -1.691 -0.325", "H -2.740 -1.281 -1.621"], "saddle 1": ["O -1.506 -0.019 -0.489", "Si -0.997 -0.281 1.080", "O -1.437 -1.899 1.126", "O 0.648 -0.423 1.355", "Si -2.161 0.872 2.738", "F -0.336 1.886 0.775", "O 1.294 2.112 -1.177", "O -0.485 -1.211 -2.706", "O 1.802 -0.163 -2.191", "O 2.484 -1.660 -0.217", "H -1.396 0.917 -0.724", "H -1.221 -2.383 1.936", "H 1.064 0.454 1.405", "H -3.085 1.873 2.142", "H -2.993 -0.037 3.580", "H -1.232 1.581 3.658", "H 0.668 2.050 -0.387", "H 1.608 0.767 -1.766", "H 2.094 2.551 -0.851", "H -0.967 -0.847 -1.922", "H -0.952 -0.867 -3.484", "H 2.131 -0.777 -1.437", "H 0.901 -0.556 -2.483", "H 2.279 -2.594 -0.384", "H 1.795 -1.345 0.421"], "intermediate 1": ["O -0.923 1.156 0.623", "Si -1.240 0.354 -0.833", "O -0.319 -1.077 -0.283", "O -0.114 0.528 -2.087", "Si -3.260 -0.816 -1.143", "F -2.097 1.784 -1.430", "O 2.148 -1.147 0.065", "O -0.076 0.122 2.980", "O 2.531 -0.255 2.451", "O 2.592 0.587 -1.796", "H -1.330 2.033 0.682", "H -0.740 -1.558 0.444", "H 2.995 0.596 2.469", "H -3.271 -2.201 -0.587", "H -4.417 -0.099 -0.534", "H -3.562 -0.942 -2.599", "H -0.343 1.263 -2.675", "H 1.089 -1.130 -0.057", "H 2.479 -0.486 -0.633", "H -0.421 0.517 2.138", "H -0.304 0.759 3.674", "H 2.352 -0.769 0.995", "H 1.593 -0.054 2.725", "H 1.621 0.603 -1.995", "H 3.016 0.234 -2.594"], "saddle 2": ["O -0.309 1.658 1.126", "Si 0.084 2.094 -0.413", "O 0.603 0.899 -1.418", "O -0.760 3.323 -1.081", "Si -2.678 0.432 -0.935", "F 1.503 2.817 -0.126", "O 2.843 -0.619 -0.949", "O 1.347 0.040 2.626", "O 1.636 -1.852 0.935", "O -0.649 -2.632 0.002", "H -1.203 1.280 1.201", "H -0.088 0.289 -1.728", "H 1.499 -1.123 1.651", "H -3.463 -0.158 0.227", "H -3.819 0.596 -1.921", "H -2.140 -0.896 -1.487", "H -1.670 3.062 -1.310", "H 2.152 -1.411 0.159", "H 3.066 -1.162 -1.721", "H 0.739 0.674 2.175", "H 0.900 -0.212 3.450", "H 2.110 -0.026 -1.240", "H 0.721 -2.128 0.580", "H -1.182 -1.977 -0.493", "H -1.242 -2.969 0.692"], "intermediate 2": ["O -0.967 1.049 0.990", "Si 0.119 2.003 0.265", "O -0.529 3.272 -0.524", "O 1.124 1.247 -0.766", "Si -3.100 -0.307 -0.916", "F 1.073 2.566 1.437", "O 1.469 -1.975 0.486", "O 0.296 -1.156 -1.723", "O -0.150 -1.213 2.285", "O 3.276 -0.153 0.366", "H -1.735 0.630 0.382", "H -1.218 3.798 -0.089", "H 0.288 -0.995 3.123", "H -4.172 -1.273 -0.440", "H -3.922 0.461 -1.937", "H -2.417 -1.259 -1.906", "H 0.813 0.414 -1.207", "H 2.248 -1.304 0.503", "H -0.683 -1.208 -1.762", "H 0.617 -1.499 -2.573", "H 0.982 -1.777 -0.375", "H 0.825 -1.698 1.255", "H -0.471 -0.351 1.918", "H 3.554 0.200 1.226", "H 2.680 0.527 -0.017"], "saddle 3": ["O -0.266 -1.686 0.970", "Si -1.151 -0.593 1.747", "O -2.314 0.119 0.871", "O -0.244 0.609 2.414", "Si 2.607 -0.924 0.133", "F -1.933 -1.314 2.962", "O -1.609 0.222 -1.764", "O -1.012 -2.360 -1.600", "O 0.504 1.603 -1.413", "O 0.231 2.769 0.790", "H 0.803 -1.431 0.703", "H -2.163 0.229 -0.100", "H 0.552 0.373 2.917", "H 2.626 0.108 -0.998", "H 3.544 -0.208 1.084", "H 3.570 -1.916 -0.484", "H 1.263 0.983 -1.292", "H -1.405 -0.752 -1.871", "H 0.371 2.109 -0.496", "H -0.729 -2.242 -0.660", "H -0.212 -2.638 -2.071", "H -0.341 1.037 -1.597", "H -2.190 0.480 -2.497", "H -0.537 3.362 0.801", "H 0.035 2.061 1.451"], "the products' complex": ["O 0.833 1.175 -0.336", "Si -0.628 1.372 -1.025", "O -1.291 -0.016 -1.538", "O -1.635 2.179 -0.061", "Si -0.874 -2.057 1.203", "F -0.445 2.323 -2.323", "O -1.447 2.016 2.580", "O 0.281 -1.953 -2.610", "O 2.410 -0.663 -1.385", "O 1.099 1.037 2.426", "H 1.094 1.089 1.443", "H -0.737 -0.717 -1.963", "H -1.476 -0.752 1.553", "H -1.752 -2.775 0.247", "H -0.733 -2.875 2.435", "H 0.463 -1.858 0.599", "H 0.268 -2.031 -3.577", "H -1.586 2.109 0.937", "H -1.457 2.903 2.972", "H 0.071 -2.841 -2.279", "H 1.760 -1.204 -1.891", "H 1.470 0.506 -0.731", "H 3.025 -0.315 -2.049", "H 1.798 1.645 2.709", "H -0.511 1.703 2.664"], "saddle 4": ["O -1.065 0.858 1.467", "Si -0.396 2.010 0.497", "O -1.321 3.307 0.132", "O 0.686 1.507 -0.637", "Si -2.336 0.487 -1.622", "F 0.644 2.665 1.551", "O 1.693 -1.957 0.536", "O 0.071 -2.423 -1.426", "O 0.336 -1.237 2.578", "O 3.009 0.125 -0.154", "H -1.829 0.413 1.061", "H -2.028 3.087 -0.500", "H 0.898 -0.933 3.308", "H -3.161 -0.699 -1.147", "H -3.218 0.933 -2.773", "H -1.324 -0.312 -2.454", "H 0.299 1.061 -1.409", "H 2.266 -1.143 0.272", "H -0.442 -1.660 -1.762", "H -0.594 -3.096 -1.208", "H 1.030 -2.125 -0.223", "H 1.157 -1.686 1.374", "H -0.157 -0.440 2.272", "H 3.524 0.509 0.574", "H 2.258 0.747 -0.306"], "intermediate 3": ["O -0.311 1.565 -0.031", "Si -0.727 0.858 -1.504", "O 0.096 -0.746 -0.893", "O 0.440 0.833 -2.699", "Si -2.796 -0.225 -1.750", "F -1.435 2.325 -2.087", "O 2.662 -0.623 -0.424", "O 0.085 0.442 2.404", "O 2.731 -0.244 2.265", "O -0.940 -1.817 1.287", "H -0.586 2.492 0.041", "H -0.309 -1.199 -0.091", "H 3.291 0.503 2.526", "H -2.793 -1.676 -1.421", "H -3.819 0.428 -0.884", "H -3.265 -0.088 -3.157", "H 0.387 1.588 -3.303", "H 1.097 -0.711 -0.733", "H 3.126 -1.449 -0.632", "H -0.080 0.920 1.551", "H -0.311 0.985 3.102", "H 2.758 -0.503 0.558", "H 1.803 0.063 2.414", "H -0.478 -2.620 1.572", "H -0.624 -1.101 1.889"]}, "run_times": ["search by a learned potential (OrbMol-v2) plus a model of solvation (25 atoms): 663 s on 32 vCPUs (AMD EPYC).", "convergence of saddles, with the descents to their ends, by B3LYP-D4 in C-PCM water, in PySCF, 6 runs (25 atoms): 477 to 1,177 s each on 8 vCPUs (AMD EPYC).", "relaxation of the lowest candidates by B3LYP-D4 in C-PCM water, in PySCF, 5 runs (25 atoms): 173 to 581 s each on 8 vCPUs (AMD EPYC, Intel Xeon).", "vibrations by B3LYP-D4 in C-PCM water, in PySCF, 9 runs (25 atoms): 496 to 916 s each on 16 vCPUs (AMD EPYC, Intel Xeon).", "def2-TZVPD single points in PySCF, in four functionals in SMD water, and in ωB97M-V also in C-PCM and a vacuum, 17 runs (2 to 25 atoms): 11 to 986 s each on 4 vCPUs (AMD EPYC, Intel Xeon).", "search by a learned potential (OrbMol-v2) plus a model of solvation, 2 runs (11 to 14 atoms): 36 to 386 s each on 16 vCPUs (AMD EPYC).", "relaxation of the lowest candidates by B3LYP-D4 in C-PCM water, in PySCF, 5 runs (2 to 14 atoms): 12 to 144 s each on 4 vCPUs (AMD EPYC).", "vibrations by B3LYP-D4 in C-PCM water, in PySCF, 5 runs (2 to 14 atoms): 7 to 233 s each on 4 vCPUs (AMD EPYC).", "search by a learned potential (OrbMol-v2) plus a model of solvation, 3 runs (2 to 8 atoms): 11 to 142 s each on 4 vCPUs (AMD EPYC)."]}